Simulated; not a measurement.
{"formula": "Zn3WN4", "space_group": "Pmn2_1", "property": "point defect", "of": {"defect": "interstitial Zn"}, "method": {"name": "r²SCAN supercell at one k-point, searched from several starting structures in PBEsol, relaxed in VASP, given its energies by single points in our DFT code, corrected for its size, and set against HSE06's band edges", "program": "VASP 6.6.1 for the supercells' structures, with our DFT code for their energies, our DFT code for the band edges and the permittivity, and pydefect 0.10.1 for the correction", "known_error": "This sort of defect wasn't checked systematically, but donors' levels deeper than 0.1 eV were 0.4 eV from measured ones on average, and anion vacancies' 0.6 eV; formation energies were 0.5 eV off for Schottky and Frenkel pairs, nearly all in halides, and a like calculation of neutral oxygen vacancies was 0.8 eV off. All those tests but the oxygen vacancies' had VASP's energies for the supercells, and not our DFT code's. The cells weren't relaxed again in our DFT code, which would usually change the energies only slightly. A capture's relaxation and emission peak are more sensitive to that."}, "notes": ["Charges from +2 to 0 were calculated, in a supercell of 64 atoms whose images lie 10.1 Å apart. There, at one mean-value k-point, away from Γ, VASP relaxed seven defect structures with PBEsol, and then, with r²SCAN, the best at each charge that the defect held. A relaxation stops, often at its first step in the second functional, once it is predicted to gain under 4 meV more in the first or 8 meV in the second, and that gain is counted. One that runs out of steps may have up to 50 meV left. The size correction (after Kumagai and Oba) uses a static permittivity of 11.4 to 13.6 by axis.", "The remaining notes are on the crystal's structure and ground state.", "The gap in r²SCAN is typically 20 to 30% too narrow, by our tests."], "caution": "Some of these results are doubtful; see the notes after them.", "structure": {"cell": {"a": 6.514, "b": 5.634, "c": 5.309}, "sites": [["Zn", "2a", 0, 0.1676, 0], ["Zn", "4b", 0.2487, 0.3324, 0.4993], ["W", "2a", 0, 0.83, 0.5], ["N", "2a", 0, 0.1433, 0.6163], ["N", "2a", 0, 0.8292, 0.1498], ["N", "4b", 0.2366, 0.6735, 0.6159]], "relaxed_in": "r²SCAN", "starting_structure": "a calculated one from the Materials Project"}, "values": {"host_band_gap_eV": 3.84, "stable_charges": [2, 1, 0], "further_charges_may_be_stable": true, "transition_levels": [{"charges": "+2/+1", "above_valence_band_eV": 2.71, "below_conduction_band_eV": 1.13}, {"charges": "+1/0", "above_valence_band_eV": 2.74, "below_conduction_band_eV": 1.1}], "formation_energy_with_fermi_level_at_valence_band_top_eV": {"+2": -0.9, "+1": 1.81, "0": 4.55}, "formation_energy_with_fermi_level_in_mid_gap_eV": 2.94, "growth_for_these_energies": {"chemical_potentials_from_elements_at_0_K_eV": {"Zn": 0.0}, "in_equilibrium_with": ["elemental Zn", "solid W₂N₃ from the Materials Project"]}, "unpaired_electrons": {"+2": 0, "+1": 1, "0": 0}, "capture_of_a_carrier": {"charge_before": 1, "captures": "hole", "zero_phonon_line_eV": 2.71, "relaxation_energy_eV": 0.55, "mean_phonon_energy_meV": 59, "huang_rhys_factor": null, "classical_barrier_to_nonradiative_capture_eV": null, "emission_peak_if_radiative_eV": 2.17, "emission_width_at_300_K_eV": 0.47}}, "ground_state": {"method": "r²SCAN", "program": "our DFT code", "energy_above_hull_meV_per_atom": 0, "magnetic_order": "none"}, "notes_on_the_results": {"notes": ["Aligned by the mean electrostatic potential, HSE06's valence-band top lies 0.57 eV below r²SCAN's, and its conduction-band bottom 0.25 eV above r²SCAN's, whose gap is 3.02 eV with the supercell's settings. These values leave out spin–orbit coupling, which hardly changes the ground state's gap. Unless it is said below, a deep level stays put while those edges move, so its depth changes by that edge's shift.", "The formation energies and levels are from single points in our DFT code with r²SCAN, at the same k-point, on the structures that VASP relaxed: the perfect cell's and the defect's at charges of +2, +1 and 0. The elements' energies are our DFT code's too, as the chemical potentials are. The structures, the spins, the orbitals that decide which states count and the relaxation that follows a capture are VASP's. So are r²SCAN's own gap and band edges above.", "At a charge of +2, it has 3 N at 1.92 to 2.07 Å. At a charge of +1, with one unpaired electron and 40% of the atoms' spin on one Zn and two W, it has 3 N at 1.94 to 2.09 Å. At a charge of 0, it has 3 N at 1.97 to 2.14 Å and 1 Zn at 2.40 Å.", "By these energies the crystal can't form from N₂ at 1000 K and 1 bar (−1.03 eV for N), so the growth that needs the least of that gas is taken, whether or not it is the best.", "At a charge of +1 the defect can capture a hole from the valence-band top, which frees 2.71 eV. The atoms then move, by 2.6 amu^½ Å in mass-weighted distance, and give 0.55 eV to phonons, so the emission peaks at 2.17 eV. Of that relaxation, 0.15 eV is the correction for the cell's size, mostly for the ions' polarisation beyond it. The motion and its forces are only those within the cell. By the forces that set off that motion, the phonons' mean energy is 59 meV. That makes the band 0.42 eV wide at half its height in the cold, and 0.47 eV at 300 K. The classical barrier to capture and the Huang–Rhys factor are too sensitive to the small forces that were left on the initial structure to be given. Any error in HSE06's gap passes into these energies. Stiff modes rule the phonons' mean energy, so a Huang–Rhys factor made from it would be a lower bound. In our tests in GaN, this method's emission peaks were 0.15 to 0.9 eV too low.", "No run was made at a negative charge, since the search stops where PBEsol shows no level of the defect's own for more electrons, so such a state isn't ruled out.", "With the Fermi level less than 0.45 eV above the valence-band top its energy is below zero, so it would form until it had pushed the Fermi level back.", "The charge +1 is stable by only 0.01 eV, which is within this method's error, so it may not be stable at all. Each charge's spin was chosen at a k-point that splits degenerate levels, and in PBEsol unless another came close there, so a higher one may be the true one. Only its likeliest places were calculated, so a lower one may have been missed. Only the nearest neighbours are listed, so longer bonds may be left out. HSE06 often makes so wide a gap too narrow, by a few tenths of an eV or, in the widest, by over 2 eV, so levels may lie further from one edge or both than is given, and one just inside the true gap may be missed. The edges' error also passes into the formation energies of charged states, and of those with a shallow or localised carrier."]}, "run_times": {"this_property": ["Our DFT code, r²SCAN single point, 5 runs: from 11 s (16 atoms, 48 k-points) to 60 s (65 atoms, 1 k-point, spin-polarised, charged cell) on 4 vCPUs, summing to 3.0 min.", "Our DFT code, HSE06 single point with band energies (16 atoms, 54 k-points, bands at 6 k-points): 1.8 min on 16 vCPUs (AMD EPYC).", "Our DFT code, r²SCAN single point with band energies (16 atoms, 108 k-points, bands at 4 k-points): 21 s on 4 vCPUs (AMD EPYC).", "Our DFT code, r²SCAN DFPT Γ-point phonons, permittivity and Born charges with their ground state (16 atoms, 48 k-points, further k-points of its own for the field's response): 45 s on 16 vCPUs (AMD EPYC).", "pydefect, finite-size charge corrections, 9 runs: 2 to 3 s each on 4 vCPUs, summing to 22 s.", "Its runs, timed or not, include those on the perfect crystal, and any on an element, but not those behind its hull of competing phases."]}}